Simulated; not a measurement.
{"formula": "Y3ONS2", "space_group": "C2/m", "property": "lattice thermal conductivity", "of": {"temperature_K": 600}, "method": {"name": "the phonons' Boltzmann equation with three-phonon, four-phonon and isotope scattering, and wave-like tunnelling between branches, on forces from r²SCAN", "program": "The DFT code, phono3py 4.13 and FourPhonon 1.3, with our own scripts for the force constants", "known_error": "In our test of r²SCAN near 300 K on 44 crystals that are bonded in three dimensions, it lay typically 13% above single crystals' measured values and 50% above polycrystals', and one in ten was off by a factor of 2."}, "notes": ["The crystal is taken as perfectly ordered, and any mixing of its elements on one kind of site, as in a solid solution, would usually lower the conductivity, and greatly if their masses differ widely.", "The conductivity is a mean over directions, for the perfect lattice as it is at 0 K, whether or not that survives to this temperature.", "The force constants were fitted to the forces in 100 randomly displaced supercells, with Born charges found by perturbation theory with r²SCAN.", "The strongest bonds set the cubic forces' share, which says little of a loosely held atom.", "The carriers' medians are weighted by the heat that each mode carries, and that of the free path needn't be the product of the other two. These medians follow whichever modes still carry the heat, so more scattering can raise them.", "The carriers' speed along a direction is only its part that way, and the figures that name no direction are of the mean.", "Branches are counted from the lowest at each wavevector.", "The phonons' mesh has 630 wavevectors, and a listed mode's share of the heat is that of all its equivalent wavevectors together. The modes nearest Γ also stand for the longer waves that the mesh misses, so their shares, and those of the lowest frequencies, depend on the mesh.", "Tunnelling between branches is in the conductivity, and is left out of the shares of the heat and of the medians.", "An element's sites are numbered in the order in which the structure lists them.", "Wavevectors q are in the reciprocal axes of the conventional cell.", "The remaining notes are on the crystal's structure and ground state.", "The gap in r²SCAN is typically 20 to 30% too narrow, by our tests."], "structure": {"cell": {"a": 15.134, "b": 3.825, "c": 9.522, "beta": 99.54}, "sites": [["Y", "4i", 0.0524, 0, 0.2625], ["Y", "4i", 0.1967, 0, 0.672], ["Y", "4i", 0.3895, 0, 0.0555], ["O", "4i", 0.4599, 0, 0.8613], ["N", "4i", 0.0951, 0, 0.8055], ["S", "4i", 0.2152, 0, 0.1519], ["S", "4i", 0.3648, 0, 0.5302]], "relaxed_in": "r²SCAN", "starting_structure": "a calculated one, made by putting other elements into a structure from the Materials Project or the Crystallography Open Database and relaxing it with the learned potential PET-OMat"}, "values": {"conductivity_W_per_m_K": 3.7, "conductivity_by_axis_W_per_m_K": {"a": 3.2, "b": 5.2, "c": 2.6}, "isotopically_pure_conductivity_W_per_m_K": 3.7, "conductivity_in_100_nm_grains_W_per_m_K": 2.8, "conductivity_by_axis_within_one_100_nm_grain_W_per_m_K": {"a": 2.3, "b": 4.1, "c": 1.9}, "frequency_below_which_heat_is_carried_in_100_nm_grains_cm-1": {"50%": 79, "90%": 189}, "percent_of_heat_by_the_lowest_three_branches_in_100_nm_grains": 63, "lattice_thermal_diffusivity_mm2_per_s": 1.8, "isochoric_heat_capacity_MJ_per_m3_K": 2.04, "heat_carriers": {"median_free_path_nm": 25, "median_speed_km_per_s": 3.1, "median_lifetime_ps": 7.6, "percent_of_heat_capacity_that_carries_half_the_heat": 1.1}, "heat_carriers_along_the_best_direction": {"median_speed_km_per_s": 2.2, "median_lifetime_ps": 6.2, "percent_of_heat_capacity_that_carries_half_the_heat": 1.1}, "heat_carriers_along_the_worst_direction": {"median_speed_km_per_s": 2.1, "median_lifetime_ps": 10, "percent_of_heat_capacity_that_carries_half_the_heat": 0.36}, "frequency_below_which_heat_is_carried_cm-1": {"50%": 65, "90%": 167}, "percent_of_heat_by_frequency_cm-1": {"0 to 25": 5, "25 to 50": 28, "50 to 75": 25, "75 to 100": 18, "100 to 125": 8, "125 to 150": 4, "150 to 175": 3, "175 to 200": 2, "200 to 225": 1, "225 to 250": 1, "over 250": 5}, "percent_of_heat_by_branch": {"1": 24, "2": 26, "3": 23, "4": 4, "5": 3, "6": 3, "7 to 42": 18}, "modes_that_carry_the_most_heat": [{"branch": 3, "at": "q = (0, 1/15, 0)", "equivalent_wavevectors": 2, "frequency_cm-1": 38, "speed_km_per_s": 6.4, "lifetime_ps": 29, "percent_of_heat": 2.9}, {"branch": 2, "at": "q = (0, 1/15, 1/7)", "equivalent_wavevectors": 4, "frequency_cm-1": 28, "speed_km_per_s": 3.5, "lifetime_ps": 43, "percent_of_heat": 2.3}, {"branch": 3, "at": "q = (0, 0, 1/7)", "equivalent_wavevectors": 2, "frequency_cm-1": 31, "speed_km_per_s": 6.0, "lifetime_ps": 30, "percent_of_heat": 2.2}, {"branch": 2, "at": "q = (1/3, 0, −1/7)", "equivalent_wavevectors": 2, "frequency_cm-1": 29, "speed_km_per_s": 3.4, "lifetime_ps": 68, "percent_of_heat": 2.2}, {"branch": 3, "at": "q = (1/3, 0, 0)", "equivalent_wavevectors": 2, "frequency_cm-1": 44, "speed_km_per_s": 5.8, "lifetime_ps": 19, "percent_of_heat": 2.1}, {"branch": 1, "at": "q = (0, 1/15, 1/7)", "equivalent_wavevectors": 4, "frequency_cm-1": 24, "speed_km_per_s": 3.1, "lifetime_ps": 38, "percent_of_heat": 1.6}, {"branch": 3, "at": "q = (1/3, 1/15, 0)", "equivalent_wavevectors": 4, "frequency_cm-1": 58, "speed_km_per_s": 5.7, "lifetime_ps": 9.5, "percent_of_heat": 1.5}, {"branch": 3, "at": "q = (1/3, 1/15, −1/7)", "equivalent_wavevectors": 4, "frequency_cm-1": 58, "speed_km_per_s": 5.4, "lifetime_ps": 11, "percent_of_heat": 1.4}], "heat_capacity_weighted_anharmonic_linewidth_percent_of_frequency": 2.6, "cubic_forces_at_classical_thermal_displacements_percent_of_harmonic": 21, "four_phonon_percent_of_heat_carrying_phonons_scattering": 11, "tunnelling_percent_of_conductivity": 8}, "ground_state": {"method": "r²SCAN", "program": "dft", "energy_above_hull_meV_per_atom": 7, "magnetic_order": "none"}, "notes_on_the_results": {"notes": ["The conductivity would be 15% higher without four-phonon scattering, and 1% lower in the relaxation-time approximation.", "Our own correction for the longest sound waves, which phono3py's mesh samples poorly, gives 11% of the conductivity.", "The grains' walls are taken to scatter every phonon. The conductivity in grains includes 0.29 W/(m K) of tunnelling, which was calculated again with the walls' scattering added to the modes' widths. The values by axis within one grain include tunnelling.", "Tunnelling isn't calculated again for the mean values without four-phonon scattering and with one isotope of each element, but is held at 0.29 W/(m K).", "By the fitted force constants, the lowest optical mode at Γ is 85 cm⁻¹, moving the atoms mostly along a, with 81% of its kinetic energy on Y (50% on Y1 and 20% on Y2) and 12% on S; and the lowest mode of the waves that double the cell, at q = (0, 0, 1/2), is 36 cm⁻¹, moving the atoms mostly along a, with 79% of its kinetic energy on Y (30% on Y1 and 28% on Y3) and 11% on S (10% on S1). Under 40 cm⁻¹ the fit can be off by tens of cm⁻¹, and can hide a weak instability. A mode can be low because its atoms are heavy, so these shares needn't show which atom is held most loosely.", "A separate calculation of its harmonic spectrum, by frozen waves, found no imaginary mode at its own wavevectors."]}, "run_times": {"this_property": ["Drawing of randomly displaced supercells: 2 s on 4 vCPUs (Intel Xeon).", "r²SCAN single point, 64 runs: from 7 s (42 atoms, 2×2×2 k-mesh) to 21 s (70 atoms, 2×2×2 k-mesh) on 16 vCPUs, summing to 11 min.", "r²SCAN single point, 40 runs: from 21 s (70 atoms, 2 k-points) to 26 s (56 atoms, 4 k-points) on 4 vCPUs (AMD EPYC), summing to 15 min.", "r²SCAN DFPT permittivity and Born charges with their ground state (14 atoms, 60 k-points, further k-points of its own for the field's response): 26 s on 16 vCPUs (Intel Xeon).", "phono3py and FourPhonon, phonon Boltzmann transport with three-phonon scattering and randomly sampled four-phonon processes, after a fit of force constants to given forces (14 atoms, 630 three-phonon q-points): 7.9 min on 16 vCPUs (AMD EPYC).", "Together these used 6.3 vCPU-hours."]}}